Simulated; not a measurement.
{"material": "amorphous Hf₀.₈Dy₀.₂O₁.₉ on 4H-SiC", "family": "amorphous insulators on GaN and silicon carbide", "design": {"channel": "4H-SiC", "host": "Hf", "guest": "Dy", "share": 0.2, "nitrogen": 0}, "what": "one periodic stack of amorphous Hf₀.₈Dy₀.₂O₁.₉ and 4H-SiC(0001), with two interfaces", "formula": "Dy6Hf24C120H24O69Si120", "method": "Quenched from the melt with the learned potential PET-MAD, and partly relaxed in r²SCAN (our DFT code) with the channel's inner planes held. The barriers use this stack's line-up, HSE06 edges for the channel, and dielectric-dependent PBE0 edges for the vibrating glass. The channel is two mirrored halves, whose backs are capped with hydrogen and face each other across a gap.", "check_against_measurements": {"summary": "Barriers for holes were compared with 18 photoemission values from three groups, mostly of simple oxides on GaN. A change of insulator within one group's values was 0.63 eV off, against 1.03 eV for predicting no change, but among the metal oxides alone it was hardly better than predicting no change. Barriers for electrons failed the same check (1.6 eV off, no better than no change), and oxynitrides, the interface's own dipole and the other properties are unchecked.", "properties": {"barrier for holes": {"bar": "missed, with an error in a change of 0.63 eV, where 0.5 was allowed and predicting no change gives 1.03", "least_change_taken_as_resolved": "0.65 eV"}}, "failed": {"barrier for electrons": "an error in a change of 1.63 eV, against a bar of 0.50 and 1.60 for predicting no change"}}, "known_limit": "Against 12 measured cases on GaN and SiC, ten of this method's conduction edges were within about 0.8 eV, as often high as low. MgO's was about 3 eV too low, and that of an oxide of Al and Ti 1.5 eV too high. So a change in the barrier for electrons between insulators was no better than predicting none. Where our DFT code holds a lanthanide's 4f shell in the core, it uses pslibrary's PAW files with an added f projector. That projector was set by agreement with VASP, so a repeat in VASP isn't wholly independent.", "caveats": ["The learned potential treated Dy as Y. DFT has Dy with its 4f shell in the core, so the edges leave out any 4f levels.", "By our own rule, a cell is partly crystallised if its cations' strongest Bragg peak is over half a perfect crystal's. Glassy ones have 0.15 to 0.4 of it, and some lie between.", "The hybrid's gaps of these glasses can miss those of real films by about 2 eV either way. Silica's is 9.9 eV against a measured 8.9 (Afanas'ev and Stesmans, 2000), and MgO's barriers on GaN are 2.3 eV for holes and 0.1 for electrons, against a measured 1.2 and 2.8 (Supardan and colleagues, 2019)."], "against_photoemission": "This very pair wasn't compared. In the check's HfO₂ on 4H-SiC, the insulator's conduction edge over the channel's valence edge is 0.23 eV above one group's measured value, and the barrier for holes is 0.57 eV above one group's measured value. This design may miss by another amount.", "quench_ps": 13.8, "partly_crystallised": false, "strongest_bragg_peak_of_the_cations": 0.25, "barriers_ev": {"electrons": 0.984, "holes": 2.084}, "r2scan_gap_at_one_k_point_ev": 1.766, "largest_force_left_ev_angstrom": 0.112, "structure_from_learned_potential": {"lattice_angstrom": [[9.228, 5.328, 0.0], [-9.228, 5.328, 0.0], [0.0, 0.0, 43.693]], "sites_fractional": [["Si", 0.0022, 0.5049, 0.6285], ["Si", 0.1637, 0.8355, 0.6283], ["Si", 0.9971, 0.0033, 0.6283], ["Si", 0.1629, 0.3336, 0.627], ["Si", 0.3355, 0.6763, 0.6283], ["Si", 0.3248, 0.1657, 0.6267], ["Si", 0.4987, 0.5034, 0.6191], ["Si", 0.6595, 0.8372, 0.6272], ["Si", 0.4985, 0.0056, 0.6267], ["Si", 0.668, 0.3352, 0.6292], ["Si", 0.8331, 0.671, 0.6295], ["Si", 0.831, 0.1701, 0.6268], ["C", 0.1666, 0.6698, 0.6133], ["C", 0.33, 0.0023, 0.6129], ["C", 0.1623, 0.1678, 0.6122], ["C", 0.3314, 0.5039, 0.6136], ["C", 0.498, 0.8386, 0.6117], ["C", 0.499, 0.3342, 0.614], ["C", 0.6659, 0.6708, 0.6131], ["C", 0.8302, 0.0012, 0.6133], ["C", 0.6651, 0.1712, 0.6125], ["C", 0.8324, 0.5028, 0.6146], ["C", 0.9977, 0.8364, 0.6136], ["C", 0.9994, 0.3372, 0.6127], ["Si", 0.1665, 0.6674, 0.5701], ["Si", 0.3321, 0.9996, 0.5698], ["Si", 0.165, 0.1658, 0.5694], ["Si", 0.3323, 0.5009, 0.5691], ["Si", 0.4996, 0.8347, 0.5693], ["Si", 0.5003, 0.3327, 0.5692], ["Si", 0.6675, 0.6681, 0.5691], ["Si", 0.8329, 0.0003, 0.57], ["Si", 0.6667, 0.1677, 0.5696], ["Si", 0.8337, 0.5004, 0.5706], ["Si", 0.9999, 0.8338, 0.5703], ["Si", 0.9996, 0.334, 0.5698], ["C", 0.1667, 0.5, 0.5553], ["C", 0.3333, 0.8333, 0.5553], ["C", 0.1667, 1.0, 0.5553], ["C", 0.3333, 0.3333, 0.5553], ["C", 0.5, 0.6667, 0.5553], ["C", 0.5, 0.1667, 0.5553], ["C", 0.6667, 0.5, 0.5553], ["C", 0.8333, 0.8333, 0.5553], ["C", 0.6667, 1.0, 0.5553], ["C", 0.8333, 0.3333, 0.5553], ["C", 0.0, 0.6667, 0.5553], ["C", 0.0, 0.1667, 0.5553], ["Si", 0.1667, 0.5, 0.512], ["Si", 0.3333, 0.8333, 0.512], ["Si", 0.1667, 1.0, 0.512], ["Si", 0.3333, 0.3333, 0.512], ["Si", 0.5, 0.6667, 0.512], ["Si", 0.5, 0.1667, 0.512], ["Si", 0.6667, 0.5, 0.512], ["Si", 0.8333, 0.8333, 0.512], ["Si", 0.6667, 1.0, 0.512], ["Si", 0.8333, 0.3333, 0.512], ["Si", 0.0, 0.6667, 0.512], ["Si", 0.0, 0.1667, 0.512], ["C", 0.1667, 0.6667, 0.4975], ["C", 0.3333, 0.0, 0.4975], ["C", 0.1667, 0.1667, 0.4975], ["C", 0.3333, 0.5, 0.4975], ["C", 0.5, 0.8333, 0.4975], ["C", 0.5, 0.3333, 0.4975], ["C", 0.6667, 0.6667, 0.4975], ["C", 0.8333, 0.0, 0.4975], ["C", 0.6667, 0.1667, 0.4975], ["C", 0.8333, 0.5, 0.4975], ["C", 0.0, 0.8333, 0.4975], ["C", 0.0, 0.3333, 0.4975], ["Si", 0.1667, 0.6667, 0.4543], ["Si", 0.3333, 0.0, 0.4543], ["Si", 0.1667, 0.1667, 0.4543], ["Si", 0.3333, 0.5, 0.4543], ["Si", 0.5, 0.8333, 0.4543], ["Si", 0.5, 0.3333, 0.4543], ["Si", 0.6667, 0.6667, 0.4543], ["Si", 0.8333, 0.0, 0.4543], ["Si", 0.6667, 0.1667, 0.4543], ["Si", 0.8333, 0.5, 0.4543], ["Si", 0.0, 0.8333, 0.4543], ["Si", 0.0, 0.3333, 0.4543], ["C", 1.0, 0.5, 0.44], ["C", 0.1667, 0.8333, 0.44], ["C", 0.0, 0.0, 0.44], ["C", 0.1667, 0.3333, 0.44], ["C", 0.3333, 0.6667, 0.44], ["C", 0.3333, 0.1667, 0.44], ["C", 0.5, 0.5, 0.44], ["C", 0.6667, 0.8333, 0.44], ["C", 0.5, 1.0, 0.44], ["C", 0.6667, 0.3333, 0.44], ["C", 0.8333, 0.6667, 0.44], ["C", 0.8333, 0.1667, 0.44], ["Si", 1.0, 0.5, 0.3967], ["Si", 0.1667, 0.8333, 0.3967], ["Si", 0.0, 0.0, 0.3967], ["Si", 0.1667, 0.3333, 0.3967], ["Si", 0.3333, 0.6667, 0.3967], ["Si", 0.3333, 0.1667, 0.3967], ["Si", 0.5, 0.5, 0.3967], ["Si", 0.6667, 0.8333, 0.3967], ["Si", 0.5, 1.0, 0.3967], ["Si", 0.6667, 0.3333, 0.3967], ["Si", 0.8333, 0.6667, 0.3967], ["Si", 0.8333, 0.1667, 0.3967], ["C", 0.1667, 0.6667, 0.3823], ["C", 0.3333, 0.0, 0.3823], ["C", 0.1667, 0.1667, 0.3823], ["C", 0.3333, 0.5, 0.3823], ["C", 0.5, 0.8333, 0.3823], ["C", 0.5, 0.3333, 0.3823], ["C", 0.6667, 0.6667, 0.3823], ["C", 0.8333, 0.0, 0.3823], ["C", 0.6667, 0.1667, 0.3823], ["C", 0.8333, 0.5, 0.3823], ["C", 0.0, 0.8333, 0.3823], ["C", 0.0, 0.3333, 0.3823], ["H", 0.1667, 0.6667, 0.3578], ["H", 0.3333, 0.0, 0.3578], ["H", 0.1667, 0.1667, 0.3578], ["H", 0.3333, 0.5, 0.3578], ["H", 0.5, 0.8333, 0.3578], ["H", 0.5, 0.3333, 0.3578], ["H", 0.6667, 0.6667, 0.3578], ["H", 0.8333, 0.0, 0.3578], ["H", 0.6667, 0.1667, 0.3578], ["H", 0.8333, 0.5, 0.3578], ["H", 0.0, 0.8333, 0.3578], ["H", 0.0, 0.3333, 0.3578], ["Si", 0.9988, 0.4993, 0.0004], ["Si", 0.1695, 0.8326, 0.9997], ["Si", 0.004, 0.9976, 0.9992], ["Si", 0.1663, 0.334, 0.999], ["Si", 0.334, 0.6667, 0.999], ["Si", 0.3366, 0.169, 0.9993], ["Si", 0.5025, 0.5015, 0.0004], ["Si", 0.6668, 0.8308, 0.9992], ["Si", 0.5038, 0.9981, 0.9988], ["Si", 0.6681, 0.3301, 0.001], ["Si", 0.8331, 0.6646, 0.0005], ["Si", 0.8372, 0.1659, 0.0002], ["C", 0.1683, 0.6664, 0.0143], ["C", 0.3369, 0.0015, 0.0129], ["C", 0.1681, 0.167, 0.0133], ["C", 0.3334, 0.4994, 0.0133], ["C", 0.5004, 0.8318, 0.0141], ["C", 0.5017, 0.3332, 0.0144], ["C", 0.6679, 0.6665, 0.0146], ["C", 0.8365, 0.9976, 0.0132], ["C", 0.6686, 0.1643, 0.0145], ["C", 0.832, 0.4982, 0.0147], ["C", 0.0019, 0.8323, 0.0143], ["C", 0.0021, 0.3332, 0.0144], ["Si", 0.1673, 0.6669, 0.0574], ["Si", 0.3342, 0.0003, 0.057], ["Si", 0.1667, 0.1667, 0.0572], ["Si", 0.333, 0.5, 0.0572], ["Si", 0.4998, 0.833, 0.0573], ["Si", 0.5002, 0.3332, 0.0577], ["Si", 0.6668, 0.6668, 0.0576], ["Si", 0.834, 0.9993, 0.0571], ["Si", 0.6668, 0.166, 0.0576], ["Si", 0.833, 0.4997, 0.0578], ["Si", 0.0003, 0.8333, 0.0575], ["Si", 0.0006, 0.3334, 0.0575], ["C", 0.1667, 0.5, 0.0719], ["C", 0.3333, 0.8333, 0.0719], ["C", 0.1667, 1.0, 0.0719], ["C", 0.3333, 0.3333, 0.0719], ["C", 0.5, 0.6667, 0.0719], ["C", 0.5, 0.1667, 0.0719], ["C", 0.6667, 0.5, 0.0719], ["C", 0.8333, 0.8333, 0.0719], ["C", 0.6667, 1.0, 0.0719], ["C", 0.8333, 0.3333, 0.0719], ["C", 0.0, 0.6667, 0.0719], ["C", 0.0, 0.1667, 0.0719], ["Si", 0.1667, 0.5, 0.1153], ["Si", 0.3333, 0.8333, 0.1153], ["Si", 0.1667, 1.0, 0.1153], ["Si", 0.3333, 0.3333, 0.1153], ["Si", 0.5, 0.6667, 0.1153], ["Si", 0.5, 0.1667, 0.1153], ["Si", 0.6667, 0.5, 0.1153], ["Si", 0.8333, 0.8333, 0.1153], ["Si", 0.6667, 1.0, 0.1153], ["Si", 0.8333, 0.3333, 0.1153], ["Si", 0.0, 0.6667, 0.1153], ["Si", 0.0, 0.1667, 0.1153], ["C", 0.1667, 0.6667, 0.1297], ["C", 0.3333, 0.0, 0.1297], ["C", 0.1667, 0.1667, 0.1297], ["C", 0.3333, 0.5, 0.1297], ["C", 0.5, 0.8333, 0.1297], ["C", 0.5, 0.3333, 0.1297], ["C", 0.6667, 0.6667, 0.1297], ["C", 0.8333, 0.0, 0.1297], ["C", 0.6667, 0.1667, 0.1297], ["C", 0.8333, 0.5, 0.1297], ["C", 0.0, 0.8333, 0.1297], ["C", 0.0, 0.3333, 0.1297], ["Si", 0.1667, 0.6667, 0.1729], ["Si", 0.3333, 0.0, 0.1729], ["Si", 0.1667, 0.1667, 0.1729], ["Si", 0.3333, 0.5, 0.1729], ["Si", 0.5, 0.8333, 0.1729], ["Si", 0.5, 0.3333, 0.1729], ["Si", 0.6667, 0.6667, 0.1729], ["Si", 0.8333, 0.0, 0.1729], ["Si", 0.6667, 0.1667, 0.1729], ["Si", 0.8333, 0.5, 0.1729], ["Si", 0.0, 0.8333, 0.1729], ["Si", 0.0, 0.3333, 0.1729], ["C", 1.0, 0.5, 0.1872], ["C", 0.1667, 0.8333, 0.1872], ["C", 0.0, 0.0, 0.1872], ["C", 0.1667, 0.3333, 0.1872], ["C", 0.3333, 0.6667, 0.1872], ["C", 0.3333, 0.1667, 0.1872], ["C", 0.5, 0.5, 0.1872], ["C", 0.6667, 0.8333, 0.1872], ["C", 0.5, 1.0, 0.1872], ["C", 0.6667, 0.3333, 0.1872], ["C", 0.8333, 0.6667, 0.1872], ["C", 0.8333, 0.1667, 0.1872], ["Si", 1.0, 0.5, 0.2305], ["Si", 0.1667, 0.8333, 0.2305], ["Si", 0.0, 0.0, 0.2305], ["Si", 0.1667, 0.3333, 0.2305], ["Si", 0.3333, 0.6667, 0.2305], ["Si", 0.3333, 0.1667, 0.2305], ["Si", 0.5, 0.5, 0.2305], ["Si", 0.6667, 0.8333, 0.2305], ["Si", 0.5, 1.0, 0.2305], ["Si", 0.6667, 0.3333, 0.2305], ["Si", 0.8333, 0.6667, 0.2305], ["Si", 0.8333, 0.1667, 0.2305], ["C", 0.1667, 0.6667, 0.2449], ["C", 0.3333, 0.0, 0.2449], ["C", 0.1667, 0.1667, 0.2449], ["C", 0.3333, 0.5, 0.2449], ["C", 0.5, 0.8333, 0.2449], ["C", 0.5, 0.3333, 0.2449], ["C", 0.6667, 0.6667, 0.2449], ["C", 0.8333, 0.0, 0.2449], ["C", 0.6667, 0.1667, 0.2449], ["C", 0.8333, 0.5, 0.2449], ["C", 0.0, 0.8333, 0.2449], ["C", 0.0, 0.3333, 0.2449], ["H", 0.1667, 0.6667, 0.2694], ["H", 0.3333, 0.0, 0.2694], ["H", 0.1667, 0.1667, 0.2694], ["H", 0.3333, 0.5, 0.2694], ["H", 0.5, 0.8333, 0.2694], ["H", 0.5, 0.3333, 0.2694], ["H", 0.6667, 0.6667, 0.2694], ["H", 0.8333, 0.0, 0.2694], ["H", 0.6667, 0.1667, 0.2694], ["H", 0.8333, 0.5, 0.2694], ["H", 0.0, 0.8333, 0.2694], ["H", 0.0, 0.3333, 0.2694], ["O", 0.97, 0.0124, 0.7276], ["Hf", 0.7443, 0.3663, 0.8743], ["O", 0.9942, 0.2655, 0.7154], ["O", 0.7788, 0.5499, 0.8487], ["O", 0.8961, 0.7041, 0.7927], ["O", 0.7044, 0.4055, 0.7838], ["O", 0.294, 0.5063, 0.7497], ["O", 0.3252, 0.7333, 0.9003], ["O", 0.3345, 0.6673, 0.9609], ["O", 0.0583, 0.7921, 0.7355], ["O", 0.8384, 0.6689, 0.963], ["O", 0.9967, 0.1392, 0.8399], ["Hf", 0.5122, 0.8029, 0.9306], ["O", 0.8875, 0.8297, 0.9009], ["O", 0.1638, 0.4341, 0.8857], ["O", 0.1616, 0.3295, 0.9601], ["O", 0.0191, 0.5518, 0.7851], ["O", 0.3837, 0.2985, 0.7853], ["Hf", 0.5753, 0.0353, 0.8363], ["Hf", 0.1138, 0.1868, 0.6974], ["O", 0.3051, 0.764, 0.7186], ["Hf", 0.705, 0.671, 0.8798], ["O", 0.1251, 0.0304, 0.7881], ["Hf", 0.1167, 0.7051, 0.7021], ["Hf", 0.1668, 0.2074, 0.8088], ["O", 0.8627, 0.3175, 0.9063], ["Hf", 0.8406, 0.5602, 0.7549], ["O", 0.6355, 0.9849, 0.9086], ["O", 0.655, 0.8212, 0.9622], ["Dy", 0.3502, 0.6037, 0.8593], ["Hf", 0.0102, 0.978, 0.8661], ["O", 0.0247, 0.1353, 0.8988], ["Hf", 0.8656, 0.3293, 0.6959], ["O", 0.1658, 0.3295, 0.6637], ["O", 0.0462, 0.6756, 0.9079], ["O", 0.8065, 0.9183, 0.7817], ["O", 0.5335, 0.8314, 0.8303], ["O", 0.8291, 0.1815, 0.6635], ["O", 0.66, 0.325, 0.6673], ["O", 0.5678, 0.596, 0.7832], ["O", 0.5546, 0.258, 0.8473], ["O", 0.2388, 0.153, 0.8478], ["O", 0.2415, 0.4404, 0.8175], ["Hf", 0.6678, 0.7755, 0.8107], ["O", 0.5182, 0.9954, 0.961], ["O", 0.165, 0.8316, 0.9625], ["Hf", 0.2054, 0.8065, 0.8777], ["O", 0.6572, 0.9148, 0.7207], ["Dy", 0.5571, 0.1935, 0.762], ["Hf", 0.9972, 0.7954, 0.9361], ["O", 0.3907, 0.9814, 0.8609], ["O", 0.6173, 0.0787, 0.793], ["O", 0.4991, 0.0117, 0.6639], ["O", 0.3403, 0.1882, 0.9612], ["O", 0.7492, 0.1693, 0.8578], ["O", 0.5636, 0.2165, 0.9063], ["O", 0.6815, 0.4926, 0.9033], ["O", 0.9966, 0.0143, 0.6661], ["Hf", 0.146, 0.4633, 0.7806], ["O", 0.0362, 0.2521, 0.7794], ["O", 0.6419, 0.8309, 0.6642], ["O", 0.4438, 0.0767, 0.7209], ["O", 0.935, 0.4322, 0.8496], ["O", 0.5404, 0.6747, 0.9004], ["O", 0.8065, 0.8399, 0.8469], ["Hf", 0.6922, 0.1552, 0.9339], ["O", 0.7374, 0.2319, 0.7321], ["O", 0.6571, 0.3142, 0.9627], ["O", 0.9453, 0.517, 0.7216], ["Dy", 0.8011, 0.8305, 0.6972], ["O", 0.1848, 0.9881, 0.8997], ["Hf", 0.982, 0.6229, 0.8264], ["Hf", 0.3784, 0.1538, 0.878], ["O", 0.5092, 0.4999, 0.963], ["O", 0.3502, 0.6927, 0.6648], ["Dy", 0.1381, 0.539, 0.9286], ["Hf", 0.9715, 0.8819, 0.7629], ["Hf", 0.4381, 0.4418, 0.7514], ["O", 0.3098, 0.2739, 0.718], ["O", 0.3524, 0.291, 0.9077], ["Hf", 0.9743, 0.2733, 0.871], ["O", 0.3174, 0.1704, 0.6638], ["O", 0.8372, 0.1652, 0.9631], ["O", 0.1574, 0.83, 0.6653], ["O", 0.9929, 0.4973, 0.964], ["Dy", 0.5745, 0.4358, 0.8172], ["Hf", 0.1639, 0.1776, 0.934], ["Hf", 0.5329, 0.368, 0.9359], ["O", 0.0553, 0.8212, 0.8493], ["Dy", 0.8234, 0.0942, 0.7508], ["O", 0.0255, 0.9974, 0.9602], ["Hf", 0.4848, 0.8641, 0.6943], ["Hf", 0.4725, 0.2345, 0.6962], ["O", 0.191, 0.6791, 0.8426], ["O", 0.0051, 0.5088, 0.6662], ["O", 0.5525, 0.5954, 0.8443], ["O", 0.7843, 0.6971, 0.7373], ["O", 0.8239, 0.6817, 0.6658], ["O", 0.5816, 0.3928, 0.7291]]}, "structure_after_r2scan": {"lattice_angstrom": [[9.228, 5.328, 0.0], [-9.228, 5.328, 0.0], [0.0, 0.0, 43.693]], "sites_fractional": [["Si", 0.0022, 0.503, 0.6285], ["Si", 0.164, 0.8335, 0.6284], ["Si", 0.9982, 0.0024, 0.6282], ["Si", 0.1632, 0.3325, 0.6269], ["Si", 0.3355, 0.6723, 0.6279], ["Si", 0.3258, 0.1649, 0.6271], ["Si", 0.4989, 0.5018, 0.6193], ["Si", 0.66, 0.8341, 0.6269], ["Si", 0.4988, 0.0027, 0.627], ["Si", 0.6683, 0.3339, 0.6292], ["Si", 0.8332, 0.6692, 0.6293], ["Si", 0.8312, 0.1687, 0.6271], ["C", 0.1669, 0.6681, 0.6134], ["C", 0.3308, 0.0012, 0.6134], ["C", 0.1633, 0.1669, 0.6123], ["C", 0.3313, 0.5015, 0.6131], ["C", 0.4982, 0.8364, 0.6118], ["C", 0.4994, 0.3331, 0.6141], ["C", 0.6662, 0.6687, 0.6128], ["C", 0.8307, 0.9999, 0.6135], ["C", 0.665, 0.1691, 0.6128], ["C", 0.8328, 0.5015, 0.6146], ["C", 0.9985, 0.8353, 0.6137], ["C", 0.9992, 0.3357, 0.6128], ["Si", 0.1666, 0.6671, 0.5702], ["Si", 0.3321, 0.9994, 0.57], ["Si", 0.1651, 0.1655, 0.5696], ["Si", 0.3323, 0.5004, 0.5689], ["Si", 0.4996, 0.8345, 0.5694], ["Si", 0.5003, 0.3326, 0.5692], ["Si", 0.6674, 0.6676, 0.569], ["Si", 0.8329, 0.0002, 0.5701], ["Si", 0.6668, 0.1673, 0.5698], ["Si", 0.8337, 0.5, 0.5706], ["Si", 0.0, 0.8336, 0.5704], ["Si", 0.9995, 0.3336, 0.5699], ["C", 0.1667, 0.5, 0.5553], ["C", 0.3333, 0.8333, 0.5553], ["C", 0.1667, 1.0, 0.5553], ["C", 0.3333, 0.3333, 0.5553], ["C", 0.5, 0.6667, 0.5553], ["C", 0.5, 0.1667, 0.5553], ["C", 0.6667, 0.5, 0.5553], ["C", 0.8333, 0.8333, 0.5553], ["C", 0.6667, 1.0, 0.5553], ["C", 0.8333, 0.3333, 0.5553], ["C", 0.0, 0.6667, 0.5553], ["C", 0.0, 0.1667, 0.5553], ["Si", 0.1667, 0.5, 0.512], ["Si", 0.3333, 0.8333, 0.512], ["Si", 0.1667, 1.0, 0.512], ["Si", 0.3333, 0.3333, 0.512], ["Si", 0.5, 0.6667, 0.512], ["Si", 0.5, 0.1667, 0.512], ["Si", 0.6667, 0.5, 0.512], ["Si", 0.8333, 0.8333, 0.512], ["Si", 0.6667, 1.0, 0.512], ["Si", 0.8333, 0.3333, 0.512], ["Si", 0.0, 0.6667, 0.512], ["Si", 0.0, 0.1667, 0.512], ["C", 0.1667, 0.6667, 0.4975], ["C", 0.3333, 0.0, 0.4975], ["C", 0.1667, 0.1667, 0.4975], ["C", 0.3333, 0.5, 0.4975], ["C", 0.5, 0.8333, 0.4975], ["C", 0.5, 0.3333, 0.4975], ["C", 0.6667, 0.6667, 0.4975], ["C", 0.8333, 0.0, 0.4975], ["C", 0.6667, 0.1667, 0.4975], ["C", 0.8333, 0.5, 0.4975], ["C", 0.0, 0.8333, 0.4975], ["C", 0.0, 0.3333, 0.4975], ["Si", 0.1667, 0.6667, 0.4543], ["Si", 0.3333, 0.0, 0.4543], ["Si", 0.1667, 0.1667, 0.4543], ["Si", 0.3333, 0.5, 0.4543], ["Si", 0.5, 0.8333, 0.4543], ["Si", 0.5, 0.3333, 0.4543], ["Si", 0.6667, 0.6667, 0.4543], ["Si", 0.8333, 0.0, 0.4543], ["Si", 0.6667, 0.1667, 0.4543], ["Si", 0.8333, 0.5, 0.4543], ["Si", 0.0, 0.8333, 0.4543], ["Si", 0.0, 0.3333, 0.4543], ["C", 1.0, 0.5, 0.44], ["C", 0.1667, 0.8333, 0.44], ["C", 0.0, 0.0, 0.44], ["C", 0.1667, 0.3333, 0.44], ["C", 0.3333, 0.6667, 0.44], ["C", 0.3333, 0.1667, 0.44], ["C", 0.5, 0.5, 0.44], ["C", 0.6667, 0.8333, 0.44], ["C", 0.5, 1.0, 0.44], ["C", 0.6667, 0.3333, 0.44], ["C", 0.8333, 0.6667, 0.44], ["C", 0.8333, 0.1667, 0.44], ["Si", 1.0, 0.5, 0.3967], ["Si", 0.1667, 0.8333, 0.3967], ["Si", 0.0, 0.0, 0.3967], ["Si", 0.1667, 0.3333, 0.3967], ["Si", 0.3333, 0.6667, 0.3967], ["Si", 0.3333, 0.1667, 0.3967], ["Si", 0.5, 0.5, 0.3967], ["Si", 0.6667, 0.8333, 0.3967], ["Si", 0.5, 1.0, 0.3967], ["Si", 0.6667, 0.3333, 0.3967], ["Si", 0.8333, 0.6667, 0.3967], ["Si", 0.8333, 0.1667, 0.3967], ["C", 0.1667, 0.6667, 0.3823], ["C", 0.3333, 0.0, 0.3823], ["C", 0.1667, 0.1667, 0.3823], ["C", 0.3333, 0.5, 0.3823], ["C", 0.5, 0.8333, 0.3823], ["C", 0.5, 0.3333, 0.3823], ["C", 0.6667, 0.6667, 0.3823], ["C", 0.8333, 0.0, 0.3823], ["C", 0.6667, 0.1667, 0.3823], ["C", 0.8333, 0.5, 0.3823], ["C", 0.0, 0.8333, 0.3823], ["C", 0.0, 0.3333, 0.3823], ["H", 0.1667, 0.6667, 0.3578], ["H", 0.3333, 0.0, 0.3578], ["H", 0.1667, 0.1667, 0.3578], ["H", 0.3333, 0.5, 0.3578], ["H", 0.5, 0.8333, 0.3578], ["H", 0.5, 0.3333, 0.3578], ["H", 0.6667, 0.6667, 0.3578], ["H", 0.8333, 0.0, 0.3578], ["H", 0.6667, 0.1667, 0.3578], ["H", 0.8333, 0.5, 0.3578], ["H", 0.0, 0.8333, 0.3578], ["H", 0.0, 0.3333, 0.3578], ["Si", 0.9984, 0.4981, 0.0005], ["Si", 0.1692, 0.8312, 1.0], ["Si", 0.0036, 0.9964, 0.9993], ["Si", 0.1661, 0.3329, 0.9993], ["Si", 0.3337, 0.6655, 0.9994], ["Si", 0.3362, 0.1678, 0.9996], ["Si", 0.5028, 0.5002, 0.0005], ["Si", 0.6663, 0.8296, 0.9995], ["Si", 0.5031, 0.9968, 0.9991], ["Si", 0.6677, 0.3289, 0.0012], ["Si", 0.8332, 0.6639, 0.0007], ["Si", 0.8366, 0.1649, 0.0004], ["C", 0.1681, 0.6652, 0.0144], ["C", 0.3364, 0.0004, 0.0131], ["C", 0.1677, 0.1661, 0.0134], ["C", 0.3337, 0.4984, 0.0134], ["C", 0.5002, 0.8308, 0.0143], ["C", 0.5015, 0.3322, 0.0146], ["C", 0.6679, 0.6656, 0.0147], ["C", 0.8362, 0.9968, 0.0133], ["C", 0.6683, 0.1634, 0.0146], ["C", 0.8319, 0.4974, 0.0148], ["C", 0.0018, 0.8314, 0.0144], ["C", 0.0017, 0.3322, 0.0145], ["Si", 0.1672, 0.6666, 0.0574], ["Si", 0.3341, 0.0002, 0.057], ["Si", 0.1665, 0.1665, 0.0572], ["Si", 0.333, 0.4997, 0.0572], ["Si", 0.4997, 0.8328, 0.0574], ["Si", 0.5002, 0.333, 0.0577], ["Si", 0.6668, 0.6665, 0.0577], ["Si", 0.8339, 0.9991, 0.0571], ["Si", 0.6667, 0.1658, 0.0576], ["Si", 0.8328, 0.4995, 0.0578], ["Si", 0.0001, 0.8331, 0.0576], ["Si", 0.0005, 0.3331, 0.0575], ["C", 0.1667, 0.5, 0.0719], ["C", 0.3333, 0.8333, 0.0719], ["C", 0.1667, 1.0, 0.0719], ["C", 0.3333, 0.3333, 0.0719], ["C", 0.5, 0.6667, 0.0719], ["C", 0.5, 0.1667, 0.0719], ["C", 0.6667, 0.5, 0.0719], ["C", 0.8333, 0.8333, 0.0719], ["C", 0.6667, 1.0, 0.0719], ["C", 0.8333, 0.3333, 0.0719], ["C", 0.0, 0.6667, 0.0719], ["C", 0.0, 0.1667, 0.0719], ["Si", 0.1667, 0.5, 0.1153], ["Si", 0.3333, 0.8333, 0.1153], ["Si", 0.1667, 1.0, 0.1153], ["Si", 0.3333, 0.3333, 0.1153], ["Si", 0.5, 0.6667, 0.1153], ["Si", 0.5, 0.1667, 0.1153], ["Si", 0.6667, 0.5, 0.1153], ["Si", 0.8333, 0.8333, 0.1153], ["Si", 0.6667, 1.0, 0.1153], ["Si", 0.8333, 0.3333, 0.1153], ["Si", 0.0, 0.6667, 0.1153], ["Si", 0.0, 0.1667, 0.1153], ["C", 0.1667, 0.6667, 0.1297], ["C", 0.3333, 0.0, 0.1297], ["C", 0.1667, 0.1667, 0.1297], ["C", 0.3333, 0.5, 0.1297], ["C", 0.5, 0.8333, 0.1297], ["C", 0.5, 0.3333, 0.1297], ["C", 0.6667, 0.6667, 0.1297], ["C", 0.8333, 0.0, 0.1297], ["C", 0.6667, 0.1667, 0.1297], ["C", 0.8333, 0.5, 0.1297], ["C", 0.0, 0.8333, 0.1297], ["C", 0.0, 0.3333, 0.1297], ["Si", 0.1667, 0.6667, 0.1729], ["Si", 0.3333, 0.0, 0.1729], ["Si", 0.1667, 0.1667, 0.1729], ["Si", 0.3333, 0.5, 0.1729], ["Si", 0.5, 0.8333, 0.1729], ["Si", 0.5, 0.3333, 0.1729], ["Si", 0.6667, 0.6667, 0.1729], ["Si", 0.8333, 0.0, 0.1729], ["Si", 0.6667, 0.1667, 0.1729], ["Si", 0.8333, 0.5, 0.1729], ["Si", 0.0, 0.8333, 0.1729], ["Si", 0.0, 0.3333, 0.1729], ["C", 1.0, 0.5, 0.1872], ["C", 0.1667, 0.8333, 0.1872], ["C", 0.0, 0.0, 0.1872], ["C", 0.1667, 0.3333, 0.1872], ["C", 0.3333, 0.6667, 0.1872], ["C", 0.3333, 0.1667, 0.1872], ["C", 0.5, 0.5, 0.1872], ["C", 0.6667, 0.8333, 0.1872], ["C", 0.5, 1.0, 0.1872], ["C", 0.6667, 0.3333, 0.1872], ["C", 0.8333, 0.6667, 0.1872], ["C", 0.8333, 0.1667, 0.1872], ["Si", 1.0, 0.5, 0.2305], ["Si", 0.1667, 0.8333, 0.2305], ["Si", 0.0, 0.0, 0.2305], ["Si", 0.1667, 0.3333, 0.2305], ["Si", 0.3333, 0.6667, 0.2305], ["Si", 0.3333, 0.1667, 0.2305], ["Si", 0.5, 0.5, 0.2305], ["Si", 0.6667, 0.8333, 0.2305], ["Si", 0.5, 1.0, 0.2305], ["Si", 0.6667, 0.3333, 0.2305], ["Si", 0.8333, 0.6667, 0.2305], ["Si", 0.8333, 0.1667, 0.2305], ["C", 0.1667, 0.6667, 0.2449], ["C", 0.3333, 0.0, 0.2449], ["C", 0.1667, 0.1667, 0.2449], ["C", 0.3333, 0.5, 0.2449], ["C", 0.5, 0.8333, 0.2449], ["C", 0.5, 0.3333, 0.2449], ["C", 0.6667, 0.6667, 0.2449], ["C", 0.8333, 0.0, 0.2449], ["C", 0.6667, 0.1667, 0.2449], ["C", 0.8333, 0.5, 0.2449], ["C", 0.0, 0.8333, 0.2449], ["C", 0.0, 0.3333, 0.2449], ["H", 0.1667, 0.6667, 0.2694], ["H", 0.3333, 0.0, 0.2694], ["H", 0.1667, 0.1667, 0.2694], ["H", 0.3333, 0.5, 0.2694], ["H", 0.5, 0.8333, 0.2694], ["H", 0.5, 0.3333, 0.2694], ["H", 0.6667, 0.6667, 0.2694], ["H", 0.8333, 0.0, 0.2694], ["H", 0.6667, 0.1667, 0.2694], ["H", 0.8333, 0.5, 0.2694], ["H", 0.0, 0.8333, 0.2694], ["H", 0.0, 0.3333, 0.2694], ["O", 0.9741, 0.0153, 0.7279], ["Hf", 0.7443, 0.3604, 0.8743], ["O", 0.9946, 0.2657, 0.7155], ["O", 0.7773, 0.5438, 0.8487], ["O", 0.8951, 0.7007, 0.7922], ["O", 0.7041, 0.4022, 0.785], ["O", 0.2953, 0.5106, 0.7522], ["O", 0.3251, 0.7281, 0.9006], ["O", 0.3339, 0.6654, 0.9613], ["O", 0.062, 0.796, 0.7348], ["O", 0.8391, 0.6687, 0.9632], ["O", 0.9965, 0.1338, 0.8403], ["Hf", 0.5122, 0.7983, 0.9309], ["O", 0.8873, 0.8247, 0.9012], ["O", 0.1637, 0.4288, 0.8866], ["O", 0.1615, 0.3279, 0.9603], ["O", 0.0158, 0.5455, 0.7854], ["O", 0.3809, 0.296, 0.7853], ["Hf", 0.574, 0.0316, 0.8366], ["Hf", 0.1157, 0.1892, 0.6972], ["O", 0.3081, 0.7649, 0.7179], ["Hf", 0.7056, 0.6659, 0.8801], ["O", 0.1227, 0.0233, 0.7895], ["Hf", 0.1167, 0.7037, 0.7023], ["Hf", 0.1662, 0.2023, 0.8092], ["O", 0.8617, 0.311, 0.9065], ["Hf", 0.8303, 0.5547, 0.7544], ["O", 0.6351, 0.9806, 0.9091], ["O", 0.6542, 0.819, 0.9626], ["Dy", 0.3505, 0.5991, 0.8601], ["Hf", 0.0103, 0.9726, 0.8663], ["O", 0.0236, 0.1297, 0.8993], ["Hf", 0.8648, 0.3283, 0.6959], ["O", 0.1658, 0.33, 0.6637], ["O", 0.0467, 0.6707, 0.9083], ["O", 0.8059, 0.9165, 0.782], ["O", 0.5353, 0.8283, 0.8311], ["O", 0.83, 0.1796, 0.6639], ["O", 0.6607, 0.3254, 0.6675], ["O", 0.5716, 0.5928, 0.7837], ["O", 0.5532, 0.2512, 0.8477], ["O", 0.2397, 0.1481, 0.848], ["O", 0.2401, 0.4345, 0.8191], ["Hf", 0.6693, 0.773, 0.8112], ["O", 0.5174, 0.9936, 0.9614], ["O", 0.1653, 0.8295, 0.9627], ["Hf", 0.2041, 0.7995, 0.8777], ["O", 0.6609, 0.913, 0.7201], ["Dy", 0.5563, 0.1922, 0.7624], ["Hf", 0.9983, 0.7921, 0.9364], ["O", 0.3899, 0.9745, 0.8617], ["O", 0.6123, 0.0738, 0.7933], ["O", 0.5002, 0.0036, 0.6643], ["O", 0.3397, 0.1867, 0.9615], ["O", 0.7492, 0.1635, 0.8578], ["O", 0.562, 0.2117, 0.9068], ["O", 0.6835, 0.4887, 0.9035], ["O", 0.9993, 0.0149, 0.6661], ["Hf", 0.1444, 0.46, 0.7825], ["O", 0.0372, 0.2494, 0.7798], ["O", 0.6428, 0.8228, 0.664], ["O", 0.436, 0.0903, 0.7214], ["O", 0.9345, 0.4269, 0.8499], ["O", 0.5421, 0.6696, 0.9011], ["O", 0.8078, 0.8349, 0.847], ["Hf", 0.6899, 0.1509, 0.9344], ["O", 0.7354, 0.2296, 0.7323], ["O", 0.6552, 0.3114, 0.963], ["O", 0.9415, 0.5166, 0.7217], ["Dy", 0.8092, 0.8338, 0.6965], ["O", 0.184, 0.9814, 0.9001], ["Hf", 0.9791, 0.6169, 0.8262], ["Hf", 0.3763, 0.1465, 0.8785], ["O", 0.5096, 0.4969, 0.9631], ["O", 0.3511, 0.6817, 0.6646], ["Dy", 0.1389, 0.5363, 0.9292], ["Hf", 0.9717, 0.8797, 0.7628], ["Hf", 0.4372, 0.444, 0.7522], ["O", 0.3151, 0.2894, 0.7173], ["O", 0.3517, 0.2863, 0.9078], ["Hf", 0.9747, 0.2677, 0.8716], ["O", 0.3204, 0.1733, 0.6643], ["O", 0.8363, 0.1634, 0.9634], ["O", 0.1583, 0.8268, 0.6654], ["O", 0.9917, 0.4958, 0.9641], ["Dy", 0.5694, 0.4281, 0.8178], ["Hf", 0.164, 0.1761, 0.9345], ["Hf", 0.5326, 0.3653, 0.936], ["O", 0.0539, 0.8145, 0.8495], ["Dy", 0.824, 0.091, 0.7505], ["O", 0.027, 0.9957, 0.9605], ["Hf", 0.4871, 0.8534, 0.6929], ["Hf", 0.4759, 0.2483, 0.6966], ["O", 0.1889, 0.6713, 0.8427], ["O", 0.0046, 0.5056, 0.6663], ["O", 0.5524, 0.5906, 0.8449], ["O", 0.7871, 0.7016, 0.7369], ["O", 0.8241, 0.6793, 0.6657], ["O", 0.5906, 0.4032, 0.7307]]}, "definitions": "The barrier for holes is the channel's valence edge less the insulator's, and that for electrons is the insulator's conduction edge less the channel's. By our own rule, the glass's valence edge passes over one filled level for every 20 anions, which in oxides usually puts it 0.2 to 0.7 eV under the highest, and with nitrogen can put it further. Its conduction edge passes over up to as many empty levels that are spread over fewer than ten atoms.", "run_times": ["r²SCAN and HSE06 on the channel's crystal in our DFT code (8 atoms): 8 s on 16 vCPUs (Intel Xeon).", "melt, quench and vibrations of the glass with PET-MAD, 6 runs (87 atoms): 1,244 to 1,996 s each on 4 vCPUs (AMD EPYC).", "r²SCAN relaxation of the glass in our DFT code, 6 runs (87 atoms): 182 to 443 s each on 16 vCPUs (Intel Xeon).", "levels of the glass in our DFT code, once with HSE06 and twice with dielectric-dependent PBE0, 6 runs (87 atoms): 542 to 656 s each on 16 vCPUs (Intel Xeon).", "melt and quench of the insulator on the channel with PET-MAD, 10 runs (267 atoms): 1,197 to 1,462 s each on 16 vCPUs (AMD EPYC).", "r²SCAN relaxation of the stack in our DFT code, 10 runs (363 atoms): 322 to 644 s each on 16 vCPUs (Intel Xeon)."]}